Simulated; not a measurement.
{"formula": "Ni(IO3)2·2H2O", "space_group": "Pbca", "property": "altermagnetism and spin splitting", "method": {"name": "r²SCAN+rVV10", "program": "dft", "known_error": "Its classing of a given order agreed with a second analysis for all 137 antiferromagnets in our tests, and r²SCAN overstated the largest splitting by 40% in the one metal that we set against photoemission (Yang et al., arXiv:2405.12575)."}, "notes": ["These values belong to the calculated collinear order, which may well not be the real one, and another order would have others.", "In the calculated order, spins are opposed in all of the Ni–Ni pairs at 5.57 Å and in none at 6.51 Å. The real crystal's pattern can be another.", "The remaining notes are on the crystal's structure and ground state.", "Without a U, the gap in r²SCAN+rVV10 of a compound with moments on an open d shell can be several times too narrow.", "r²SCAN+rVV10 can choose the wrong magnetic order, or give one to a crystal that really has none."], "caution": "Some of these results are doubtful; see the notes after them.", "structure": {"cell": {"a": 6.508, "b": 9.048, "c": 11.988}, "sites": [["Ni", "4a", 0, 0, 0], ["H", "8c", 0.2743, 0.0669, 0.1473], ["H", "8c", 0.249, 0.6053, 0.645], ["I", "8c", 0.2149, 0.2252, 0.3649], ["O", "8c", 0.0527, 0.7104, 0.4492], ["O", "8c", 0.1725, 0.7222, 0.2265], ["O", "8c", 0.1758, 0.0761, 0.8719], ["O", "8c", 0.2413, 0.0183, 0.5971]], "relaxed_in": "r²SCAN+rVV10", "starting_structure": "a measured one from the Crystallography Open Database"}, "values": {"is_altermagnet": true, "largest_spin_moment_within_a_sphere_μB": 1.66, "wave_type": "d", "mean_splitting_in_the_top_1_eV_of_filled_states_eV": 0.012, "mean_splitting_in_the_bottom_1_eV_of_empty_states_eV": 0.022, "largest_splitting_in_those_filled_states_eV": 0.081, "is_clearly_below_other_sorts_of_order": false, "best_other_order_less_best_altermagnet_meV_per_magnetic_atom": 0.0}, "ground_state": {"method": "r²SCAN+rVV10", "program": "dft", "energy_above_hull_meV_per_atom": 0, "magnetic_order": "antiferromagnetic"}, "notes_on_the_results": {"notes": ["It is an altermagnet, of d-wave type. No translation or inversion takes one spin's atoms to the other's, but a twofold screw rotation does. So the two spins' bands are split, with a sign that changes across two surfaces through Γ. Of the orders that were searched, the best that isn't an altermagnet lies within 0.5 meV per Ni of it, which is too close to rank. That compares the best order of each sort on the structure and k-points of the search's rougher runs, and so leaves out what each gains by relaxing. An order that alternates from cell to cell is no altermagnet. For each of the 7 distinct ways to double the cell, the one that is most like this order was also run, with no atom moved from this order's own relaxed structure. The lowest of those, which alternates across the (001) planes, lies within 0.5 meV per Ni of it, which is too close to rank. The energy that is given for the best other order counts the lowest of the doubled cells too.", "The splittings leave out spin–orbit coupling, and are between each band and the same band of the other spin at its k-point. A mean splitting is over a mesh of 251 k-points that is skewed to keep off the planes where symmetry allows no splitting. The largest splitting found in the top 1 eV of the filled states is 0.081 eV, between −0.44 and −0.36 eV from the valence top, at a point near k = (0.22, 0.24, 0.46). Bands are paired in order of energy, which understates a splitting where they cross. Here k is in the reciprocal axes of the conventional cell."]}, "run_times": {"this_property": ["r²SCAN+rVV10 single point with band energies (60 atoms, 60 k-points, bands at 125 k-points, spin-polarised): 2.5 min on 16 vCPUs (AMD EPYC).", "r²SCAN+rVV10 single point, 8 runs (spin-polarised): from 69 s (60 atoms, 32 k-points) to 1.7 min (120 atoms, 16 k-points) on 16 vCPUs (AMD EPYC), summing to 11 min.", "Together these used 3.6 vCPU-hours."]}}